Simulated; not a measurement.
{"formula": "Ag2Zn5Ga5", "space_group": "C2/m", "property": "electric field gradients and quadrupole couplings", "method": {"name": "r²SCAN", "program": "dft", "known_error": "In our tests on 74 crystals, 83 quadrupole couplings of various elements lay typically 10% from the measured ones, and within 25% four times in five, though small ones can be far off."}, "notes": ["The gradients are for atoms at rest. Vzz is the tensor's principal value of largest size. A coupling is the size of eQVzz/h, for the isotope's tabulated quadrupole moment Q (Stone, IAEA, INDC(NDS)-0833, 2021). A site's number counts its element's sites in the structure's order."], "caution": "Some of these results are doubtful; see the notes after them.", "structure": {"cell": {"a": 12.672, "b": 2.872, "c": 10.975, "beta": 90.69}, "sites": [["Ag", "4i", -0.0438, 0, 0.766], ["Zn", "2a", 0, 0, 0], ["Zn", "4i", 0.1376, 0, 0.6404], ["Zn", "4i", 0.3245, 0, 0.9141], ["Ga", "2d", 0, 0.5, 0.5], ["Ga", "4i", 0.1915, 0, 0.4011], ["Ga", "4i", 0.3509, 0, 0.1534]], "relaxed_in": "r²SCAN", "starting_structure": "a calculated one from the Alexandria database"}, "values": {"sites": {"Ag": {"Vzz_1e21_V_per_m2": 1.66, "asymmetry": 0.73}, "Zn1": {"Vzz_1e21_V_per_m2": -2.8, "asymmetry": 0.79, "isotope": "67Zn", "quadrupole_coupling_size_MHz": 8.26, "highest_NQR_line_MHz": 2.26}, "Zn2": {"Vzz_1e21_V_per_m2": 1.54, "asymmetry": 0.9, "isotope": "67Zn", "quadrupole_coupling_size_MHz": 4.55, "highest_NQR_line_MHz": 1.22}, "Zn3": {"Vzz_1e21_V_per_m2": -0.91, "asymmetry": 0.66, "isotope": "67Zn", "quadrupole_coupling_size_MHz": 2.68, "highest_NQR_line_MHz": 0.75}, "Ga1": {"Vzz_1e21_V_per_m2": 6.39, "asymmetry": 0.98, "isotope": "69Ga", "quadrupole_coupling_size_MHz": 26.4, "highest_NQR_line_MHz": 15.2}, "Ga2": {"Vzz_1e21_V_per_m2": -3.72, "asymmetry": 0.54, "Vzz_axis": "at 31° to its shortest bond (to Ag)", "isotope": "69Ga", "quadrupole_coupling_size_MHz": 15.4, "highest_NQR_line_MHz": 8.04}, "Ga3": {"Vzz_1e21_V_per_m2": -4.07, "asymmetry": 0.02, "Vzz_axis": "at 14° to its shortest bond (to Zn)", "isotope": "69Ga", "quadrupole_coupling_size_MHz": 16.8, "highest_NQR_line_MHz": 8.42}}}, "ground_state": {"method": "r²SCAN", "program": "dft", "energy_above_hull_meV_per_atom": 123, "magnetic_order": "none"}, "notes_on_the_results": {"notes": ["At Ga3, a coarser mesh of k-points changes the gradient by 8%.", "By Löwdin's projections, Ga1's p orbital along the axis of Vzz holds 0.63 electrons, and the two across it 0.84 each on average; Ga2's p orbital along the axis of Vzz holds 0.82 electrons, and the two across it 0.71 each on average; Ga3's p orbital along the axis of Vzz holds 1.10 electrons, and the two across it 0.90 each on average. These counts move charge from anions to cations, so they compare only between sites with like neighbours, and to about 0.03 electron. In our tests such counts followed large changes of a gradient, but not always those of about 10%.", "At Ag, Zn1, Zn2 and Zn3, a coarser mesh of k-points may change the gradient by up to a quarter, or by 0.04 × 10²¹ V/m² where it is small.", "Where the asymmetry is near 1, Vzz's sign and axis say little.", "The remaining notes are on the crystal's structure and ground state.", "The crystal's relaxation moved far from the starting structure."]}, "run_times": {"this_property": ["r²SCAN single point with electric field gradients, 2 runs (12 atoms): 22 s (480 k-points) and 35 s (960 k-points) on 16 vCPUs (Intel Xeon).", "r²SCAN single point (12 atoms, 480 k-points): 37 s on 16 vCPUs (Intel Xeon).", "Together these used 25 vCPU-minutes."]}}